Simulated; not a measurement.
{"series": "Permittivity and gap: a (hkl) superlattice of rutile TiO₂ and HfO₂, with 1 and 3 planes of cations in turn, stress-free", "what_changes": "the layers' plane", "about": "These values are gathered from the members' own records, and the series may have further members that aren't given here. A pair of members is compared in the methods that have both. The methods disagree on it if two put it in opposite orders, each by more than any stated margin, and it's otherwise too close to tell if one is within that margin. Signs are counted likewise. A percentage is null where the mean size is within the margin. Agreement between methods doesn't show that they're right.", "quantities": [{"quantity": "1000 over the static permittivity normal to the layers", "methods_and_checks": ["DFT in VASP at 0 K, in small ordered cells, from structures that the learned potential PET-MAD proposed. Each functional has its own relaxations. A ferroelectric cell's permittivity is that of one frozen domain. So a dopant or strain that makes it more polar can lower it here, and yet raise it at room temperature, by bringing the Curie point nearer. No such permittivity has a check against measurements. Of the checks against measurements that bear on such cells, r²SCAN+rVV10 passed 1 and missed 2, as the members' records say. None was of a superlattice. Undoped rutile TiO₂ is much too soft here. Its permittivity in r²SCAN+rVV10 is about 270 along a and 440 along c, against a measured 90 and 167 at room temperature, and 115 and 251 at 4 K (Samara and Peercy). So it probably turns polar too readily with strain or dopants. In PBEsol even the stress-free crystal distorts, by its vibration at (½, ½, ¼), which the real one doesn't."], "members": [{"member": "(001)", "r²SCAN+rVV10": 18.7, "PBEsol": 15.7, "LDA": 19.0}, {"member": "(100)", "note": "By formal charges, its ions' shifts give a polarisation in µC/cm² of 12.1 in r²SCAN+rVV10, 13 in PBEsol and 11.9 in the LDA.", "r²SCAN+rVV10": 35.8, "PBEsol": 33.3, "LDA": 34.3}, {"member": "(101)", "note": "By formal charges, its ions' shifts give a polarisation in µC/cm² of 8.2 in r²SCAN+rVV10, 8.8 in PBEsol and 7.5 in the LDA. Its own record lists a doubt.", "r²SCAN+rVV10": 30.2, "PBEsol": 27.7, "LDA": 29.1}, {"member": "(110)", "note": "By formal charges, its ions' shifts give a polarisation in µC/cm² of 8.7 in r²SCAN+rVV10, 8.9 in PBEsol and 9.4 in the LDA. Its own record lists a doubt.", "r²SCAN+rVV10": 33.8, "PBEsol": 31.0, "LDA": 31.9}], "agreement": {"margin": 0.5, "all methods": {"on_each_member's_sign": {"agree": 4, "disagree": 0}, "on_each_pair's_order": {"agree": 6, "disagree": 0}}, "PBEsol against r²SCAN+rVV10": {"on_each_member's_sign": {"agree": 4, "disagree": 0}, "on_each_pair's_order": {"agree": 6, "disagree": 0}, "mean_difference": -2.7, "mean_absolute_difference_as_percent_of_the_mean_size": 9.1, "mean_absolute_difference_in_changes_between_members_as_percent_of_their_mean_size": 3.3}, "LDA against r²SCAN+rVV10": {"on_each_member's_sign": {"agree": 4, "disagree": 0}, "on_each_pair's_order": {"agree": 6, "disagree": 0}, "mean_difference": -1.05, "mean_absolute_difference_as_percent_of_the_mean_size": 4.1, "mean_absolute_difference_in_changes_between_members_as_percent_of_their_mean_size": 12.8}}}, {"quantity": "1000 over the mean static permittivity", "methods_and_checks": ["DFT in VASP at 0 K, in small ordered cells, from structures that the learned potential PET-MAD proposed. Each functional has its own relaxations. A ferroelectric cell's permittivity is that of one frozen domain. So a dopant or strain that makes it more polar can lower it here, and yet raise it at room temperature, by bringing the Curie point nearer. No such permittivity has a check against measurements. Of the checks against measurements that bear on such cells, r²SCAN+rVV10 passed 1 and missed 2, as the members' records say. None was of a superlattice. Undoped rutile TiO₂ is much too soft here. Its permittivity in r²SCAN+rVV10 is about 270 along a and 440 along c, against a measured 90 and 167 at room temperature, and 115 and 251 at 4 K (Samara and Peercy). So it probably turns polar too readily with strain or dopants. In PBEsol even the stress-free crystal distorts, by its vibration at (½, ½, ¼), which the real one doesn't."], "members": [{"member": "(001)", "r²SCAN+rVV10": 21.7, "PBEsol": 18.5, "LDA": 21.8}, {"member": "(100)", "note": "By formal charges, its ions' shifts give a polarisation in µC/cm² of 12.1 in r²SCAN+rVV10, 13 in PBEsol and 11.9 in the LDA.", "r²SCAN+rVV10": 36.3, "PBEsol": 34.0, "LDA": 34.8}, {"member": "(101)", "note": "By formal charges, its ions' shifts give a polarisation in µC/cm² of 8.2 in r²SCAN+rVV10, 8.8 in PBEsol and 7.5 in the LDA. Its own record lists a doubt.", "r²SCAN+rVV10": 31.0, "PBEsol": 30.2, "LDA": 28.3}, {"member": "(110)", "note": "By formal charges, its ions' shifts give a polarisation in µC/cm² of 8.7 in r²SCAN+rVV10, 8.9 in PBEsol and 9.4 in the LDA. Its own record lists a doubt.", "r²SCAN+rVV10": 33.2, "PBEsol": 32.0, "LDA": 28.5}], "agreement": {"margin": 0.5, "all methods": {"on_each_member's_sign": {"agree": 4, "disagree": 0}, "on_each_pair's_order": {"agree": 5, "disagree": 0, "too_close_to_tell": 1}}, "PBEsol against r²SCAN+rVV10": {"on_each_member's_sign": {"agree": 4, "disagree": 0}, "on_each_pair's_order": {"agree": 6, "disagree": 0}, "mean_difference": -1.88, "mean_absolute_difference_as_percent_of_the_mean_size": 6.1, "mean_absolute_difference_in_changes_between_members_as_percent_of_their_mean_size": 18.0}, "LDA against r²SCAN+rVV10": {"on_each_member's_sign": {"agree": 4, "disagree": 0}, "on_each_pair's_order": {"agree": 5, "disagree": 0, "too_close_to_tell": 1}, "mean_difference": -2.2, "mean_absolute_difference_as_percent_of_the_mean_size": 7.4, "mean_absolute_difference_in_changes_between_members_as_percent_of_their_mean_size": 33.9}}}, {"quantity": "the permittivity between fields of ±1 MV/cm normal to the layers", "methods_and_checks": ["DFT in VASP at 0 K, in small ordered cells, from structures that the learned potential PET-MAD proposed. Each functional has its own relaxations. Of the checks against measurements that bear on such cells, r²SCAN+rVV10 passed none and missed 1, as the members' records say. None was of a superlattice."], "members": [{"member": "(001)", "r²SCAN+rVV10": 53.0, "PBEsol": 62.8, "LDA": 52.4}, {"member": "(100)", "r²SCAN+rVV10": 27.9, "PBEsol": 30.0, "LDA": 29.2}, {"member": "(101)", "note": "Its own record lists a doubt.", "r²SCAN+rVV10": 33.0, "PBEsol": 36.0, "LDA": 34.4}, {"member": "(110)", "note": "Its own record lists a doubt.", "r²SCAN+rVV10": 29.4, "PBEsol": 32.3, "LDA": 31.3}], "agreement": {"margin": 1.6, "all methods": {"on_each_member's_sign": {"agree": 4, "disagree": 0}, "on_each_pair's_order": {"agree": 5, "disagree": 0, "too_close_to_tell": 1}}, "PBEsol against r²SCAN+rVV10": {"on_each_member's_sign": {"agree": 4, "disagree": 0}, "on_each_pair's_order": {"agree": 5, "disagree": 0, "too_close_to_tell": 1}, "mean_difference": 4.45, "mean_absolute_difference_as_percent_of_the_mean_size": 12.4, "mean_absolute_difference_in_changes_between_members_as_percent_of_their_mean_size": 29.4}, "LDA against r²SCAN+rVV10": {"on_each_member's_sign": {"agree": 4, "disagree": 0}, "on_each_pair's_order": {"agree": 5, "disagree": 0, "too_close_to_tell": 1}, "mean_difference": 1.0, "mean_absolute_difference_as_percent_of_the_mean_size": 3.6, "mean_absolute_difference_in_changes_between_members_as_percent_of_their_mean_size": 9.6}}}, {"quantity": "the gap, in eV", "methods_and_checks": ["DFT in VASP at 0 K, in small ordered cells, from structures that the learned potential PET-MAD proposed. Each functional has its own relaxations, but for the hybrids and any G₀W₀, which are on the r²SCAN+rVV10 structures. Of the checks against measurements that bear on such cells, HSE06 passed 1 and missed none, as the members' records say. None was of a superlattice."], "members": [{"member": "(001)", "r²SCAN+rVV10": 3.0, "PBEsol": 2.6, "LDA": 2.62, "HSE06": 4.29, "dielectric-dependent hybrid": 4.4}, {"member": "(100)", "r²SCAN+rVV10": 3.34, "PBEsol": 2.97, "LDA": 2.91, "HSE06": 4.59, "dielectric-dependent hybrid": 4.79}, {"member": "(101)", "note": "Its own record lists a doubt.", "r²SCAN+rVV10": 3.02, "PBEsol": 2.71, "LDA": 2.57, "HSE06": 4.26, "dielectric-dependent hybrid": 4.44}, {"member": "(110)", "note": "Its own record lists a doubt.", "r²SCAN+rVV10": 2.97, "PBEsol": 2.62, "LDA": 2.56, "HSE06": 4.19, "dielectric-dependent hybrid": 4.41}], "agreement": {"margin": 0.02, "all methods": {"on_each_member's_sign": {"agree": 4, "disagree": 0}, "on_each_pair's_order": {"agree": 3, "disagree": 1, "too_close_to_tell": 2}}, "PBEsol against r²SCAN+rVV10": {"on_each_member's_sign": {"agree": 4, "disagree": 0}, "on_each_pair's_order": {"agree": 4, "disagree": 0, "too_close_to_tell": 2}, "mean_difference": -0.357, "mean_absolute_difference_as_percent_of_the_mean_size": 11.6, "mean_absolute_difference_in_changes_between_members_as_percent_of_their_mean_size": 25.7}, "LDA against r²SCAN+rVV10": {"on_each_member's_sign": {"agree": 4, "disagree": 0}, "on_each_pair's_order": {"agree": 4, "disagree": 0, "too_close_to_tell": 2}, "mean_difference": -0.417, "mean_absolute_difference_as_percent_of_the_mean_size": 13.5, "mean_absolute_difference_in_changes_between_members_as_percent_of_their_mean_size": 20.4}, "HSE06 against r²SCAN+rVV10": {"on_each_member's_sign": {"agree": 4, "disagree": 0}, "on_each_pair's_order": {"agree": 5, "disagree": 0, "too_close_to_tell": 1}, "mean_difference": 1.25, "mean_absolute_difference_as_percent_of_the_mean_size": 40.6, "mean_absolute_difference_in_changes_between_members_as_percent_of_their_mean_size": 19.5}, "dielectric-dependent hybrid against r²SCAN+rVV10": {"on_each_member's_sign": {"agree": 4, "disagree": 0}, "on_each_pair's_order": {"agree": 4, "disagree": 0, "too_close_to_tell": 2}, "mean_difference": 1.43, "mean_absolute_difference_as_percent_of_the_mean_size": 46.3, "mean_absolute_difference_in_changes_between_members_as_percent_of_their_mean_size": 15.0}}}]}